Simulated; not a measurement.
{"formula": "Bi2Sn2Se5", "space_group": "P-3m1", "property": "band gap under pressure", "method": {"name": "r²SCAN+rVV10, from cells of slightly less and more volume with the shape and atoms relaxed, at 0 K", "program": "dft", "known_error": "In our tests of r²SCAN on nine mostly stiff crystals without moments, the gap's dE/d ln V was on average 1.0 eV from the measured one and its dE/dP 7 meV per GPa, though a soft crystal's error per GPa can be many times that."}, "notes": ["Its molecules, chains or layers are only weakly bound to one another, so the modulus, and any slope per GPa, is rough.", "The remaining notes are on the crystal's structure and ground state.", "Without spin–orbit coupling, the gap in r²SCAN+rVV10 of a compound of Pb, Bi or Po can be far wider than the real one, as it is in PbTe and Bi₂Te₃.", "With spin–orbit coupling a gap in r²SCAN+rVV10 is usually too narrow, so it needn't be nearer the real one than the gap without."], "caution": "Some of these results are doubtful; see the notes after them.", "structure": {"cell": {"a": 4.182, "c": 16.697}, "sites": [["Bi", "2c", 0, 0, 0.3261], ["Sn", "2d", "1/3", "2/3", 0.1061], ["Se", "1a", 0, 0, 0], ["Se", "2d", "1/3", "2/3", 0.4173], ["Se", "2d", "1/3", "2/3", 0.7904]], "relaxed_in": "r²SCAN+rVV10", "starting_structure": "a calculated one, made by putting other elements into a structure from the Materials Project or the Crystallography Open Database and relaxing it with the learned potential PET-OMat"}, "values": {"gap_slope_with_pressure_meV_per_GPa": -78.2, "gap_slope_with_log_volume_eV": 2.94, "least_direct_gap_slope_with_log_volume_eV": null, "hydrostatic_bulk_modulus_GPa": 37.6}, "ground_state": {"method": "r²SCAN+rVV10", "program": "dft", "energy_above_hull_meV_per_atom": 18, "band_gap_eV": 0.43, "band_gap_with_spin_orbit_eV": 0.0, "magnetic_order": "none"}, "notes_on_the_results": {"notes": ["With 2% less and more volume (steps of 0.02 in ln V), and the shape and atoms relaxed, the pressure changes by +0.84 and −0.66 GPa, which is a bulk modulus of 37.6 GPa. Each 1% of volume changes a by 0.20% and c by 0.59%.", "The r²SCAN+rVV10 gap changes by −67 meV when squeezed and by +51 meV when stretched, so dE/d ln V is 2.94 eV and dE/dP is −78.2 meV per GPa.", "The least direct gap changes by −91 meV when squeezed and by +81 meV when stretched. Those make no single slope. The squeezed side alone gives a dE/d ln V of 4.53 eV and the stretched side 4.06, and neither counts as a result.", "Spin–orbit coupling closes the gap in r²SCAN+rVV10, so these values, which leave it out, may be far off."]}, "run_times": {"this_property": ["r²SCAN+rVV10 relaxation in a fixed cell, 7 runs (9 atoms, 225 k-points): from 13 s (3 steps) to 19 s (5 steps) on 16 vCPUs (AMD EPYC), summing to 1.8 min.", "r²SCAN+rVV10 single point with band energies, 3 runs (9 atoms, 144 k-points): from 13 s (bands at 27 k-points) to 14 s (bands at 28 k-points) on 4 vCPUs (AMD EPYC), summing to 41 s.", "Together these used 31 vCPU-minutes."]}}